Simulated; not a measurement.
{"formula": "NdMgPt", "space_group": "P-62m", "property": "Bader charges", "method": {"name": "r²SCAN, with Bader's analysis of the density", "program": "our DFT code", "known_error": "In our tests on ten compounds of lanthanides with 4f in the core, our DFT code's charge on the lanthanide was 0.03 to 0.08 e higher than VASP's, and no other element's differed by more."}, "notes": ["Sites are numbered by element in the order of the structure's list, and are given only where an element's atoms differ by 0.05 e or more.", "A Bader charge is not an oxidation state: in a salt it's usually smaller, and in an alloy it also counts how the atoms share the space.", "Our own script averages the atoms' charges, and gives any maximum of the density on a bond between two like atoms of a non-metal or metalloid to those atoms.", "Electrons between the atoms, as in an electride, count as an atom's unless the density has a maximum there.", "The values leave out spin–orbit coupling.", "The remaining notes are on the crystal's structure and ground state.", "Nd is calculated as trivalent, with its 4f electrons held in the core, so their moment and levels are left out. Its PAW file is pslibrary's, regenerated with an added f projector that was set by agreement with VASP.", "The ground state's values with spin–orbit coupling are our DFT code's without it, plus the changes that VASP finds in r²SCAN, since our DFT code can't add it with our PAW files that hold 4f electrons in the core."], "values": {"mean_charges_e": {"Nd": 1.42, "Mg": 1.4, "Pt": -2.83}, "charges_of_unlike_sites_e": {"Pt1": -3.43, "Pt2": -2.52}, "mean_basin_volumes_Å3": {"Nd": 21.2, "Mg": 7.7, "Pt": 38.9}}, "structure": {"cell": {"a": 7.552, "c": 4.114}, "sites": [["Nd", "3f", 0.413, 0, 0], ["Mg", "3g", 0.7612, 0, 0.5], ["Pt", "1a", 0, 0, 0], ["Pt", "2d", "1/3", "2/3", 0.5]], "relaxed_in": "r²SCAN", "starting_structure": "a measured one from the Crystallography Open Database"}, "ground_state": {"method": "r²SCAN", "program": "our DFT code", "energy_above_hull_meV_per_atom": 0, "magnetic_order_without_4f_moments": "none"}, "run_times": {"this_property": ["Our DFT code, r²SCAN single point with Bader charges (9 atoms, 588 k-points): 37 s on 4 vCPUs (AMD EPYC)."]}}